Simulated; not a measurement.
{"formula": "CuCdAlTe3", "space_group": "Cm", "property": "point defect", "of": {"defect": "Al on Cu's site"}, "method": {"name": "r²SCAN+rVV10 supercell at one k-point, searched from several starting structures in PBEsol, corrected for its size, and set against HSE06's band edges", "program": "VASP 6.6.1, with our DFT code for the band edges and the permittivity, and pydefect 0.10.1 for the correction", "known_error": "This sort of defect wasn't checked systematically, but donors' levels deeper than 0.1 eV were 0.4 eV from measured ones on average, and anion vacancies' 0.6 eV; formation energies were 0.5 eV off for Schottky and Frenkel pairs, nearly all in halides, and a like calculation of neutral oxygen vacancies was 0.8 eV off."}, "notes": ["Charges from +2 to −4 were calculated, in a supercell of 48 atoms whose images lie 10.7 Å apart. There, at one mean-value k-point, away from Γ, VASP relaxed 29 defect structures with PBEsol, and then, with r²SCAN+rVV10, the best at each charge that the defect held. A relaxation stops, often at its first step in the second functional, once it is predicted to gain under 4 meV more in the first or 8 meV in the second, and that gain is counted. One that runs out of steps may have up to 50 meV left. The size correction (after Kumagai and Oba) uses a static permittivity of 10.5 to 10.7 by axis.", "The remaining notes are on the crystal's structure and ground state.", "r²SCAN+rVV10 puts Cu's and Ag's filled d levels too high, so such a compound's gap is typically 0.6 to 1.1 eV too narrow, and can close."], "caution": "Some of these results are doubtful; see the notes after them.", "values": {"host_band_gap_eV": 1.51, "stable_charges": [2, 0], "transition_levels": [{"charges": "+2/0", "above_valence_band_eV": 1.1, "below_conduction_band_eV": 0.41}], "formation_energy_with_fermi_level_at_valence_band_top_eV": {"+2": 0.23, "0": 2.42, "-1": 4.52, "-2": 5.99}, "formation_energy_with_fermi_level_in_mid_gap_eV": 1.74, "growth_for_these_energies": {"favours_the_defect": "most", "chemical_potentials_from_elements_at_0_K_eV": {"Al": -0.92, "Cu": 0.0}, "in_equilibrium_with": ["the phases into which the crystal would decompose, in its place", "elemental Cu", "solid CdTe from the Materials Project", "solid CuAlTe₂ from the Materials Project", "solid CdAl₂Te₄ from the Materials Project"]}, "opposite_growth": {"chemical_potentials_from_elements_at_0_K_eV": {"Al": -1.45, "Cu": -0.13}, "in_equilibrium_with": ["the phases into which the crystal would decompose, in its place", "solid CuAlTe₂ from the Materials Project", "solid CuTe from the Materials Project"], "adds_to_formation_energy_eV": 0.39}}, "structure": {"cell": {"a": 14.451, "b": 4.342, "c": 6.21, "beta": 115.33}, "sites": [["Cu", "2a", 0, 0, 0], ["Cd", "2a", 0.3326, 0, 0.3168], ["Al", "2a", 0.6598, 0, 0.6341], ["Te", "2a", 0.1513, 0, 0.8802], ["Te", "2a", 0.5046, 0, 0.2199], ["Te", "2a", 0.8347, 0, 0.606]], "relaxed_in": "r²SCAN+rVV10", "starting_structure": "a calculated one, made by putting other elements into a structure from the Materials Project or the Crystallography Open Database and relaxing it with the learned potential PET-OMat"}, "ground_state": {"method": "r²SCAN+rVV10", "program": "our DFT code", "energy_above_hull_meV_per_atom": 16, "magnetic_order": "none"}, "notes_on_the_results": {"notes": ["Aligned by the mean electrostatic potential, HSE06's valence-band top lies 0.43 eV below r²SCAN+rVV10's, and its conduction-band bottom 0.10 eV above r²SCAN+rVV10's, whose gap is 0.98 eV with the supercell's settings. These values leave out spin–orbit coupling, which narrows the ground state's gap by 0.10 eV. Unless it is said below, a deep level stays put while those edges move, so its depth changes by that edge's shift.", "The level (+2/0) takes more than one electron at once (negative U), and there the charge +1 lies 0.24 eV higher with its electron self-trapped (and its self-interaction taken out). No negative state was found to be stable in the gap (though the crossing (0/−2) lies only 0.27 eV inside the conduction band).", "At a charge of +2, it has 4 Te at 2.62 to 2.66 Å, where Cu had 4 Te at 2.55 to 2.59 Å. At a charge of 0, it has 3 Te at 2.72 to 2.80 Å, 2 Al at 2.80 to 2.89 Å and 1 Cd at 3.26 Å, where Cu had 4 Te at 2.55 to 2.59 Å (of which 1 Te is now 4.12 Å away), and lies 1.7 Å off the site.", "At a charge of −2 it or the atoms near it can rearrange, but the best such structure that was found misses being stable by 0.54 eV where it comes nearest: it has 1 Al at 2.59 Å, 1 Cd at 2.63 Å and 3 Te at 2.66 to 3.07 Å, where Cu had 4 Te at 2.55 to 2.59 Å (of which 1 Te is now 3.57 Å away), and lies 0.6 Å off the site, and one Cd atom has moved 1.4 Å towards the defect's site.", "These energies put the crystal 16 meV per atom above its competing phases of other formulas, which is within the functional's error, so it is taken as level with them, which narrows the chemical potentials' range or fixes them.", "The following capture's numbers are only for information, and aren't settled, since one of its two states is never stable. At a charge of +1 the defect can capture a hole from the valence-band top, which frees 1.34 eV. The atoms then move, by 7.1 amu^½ Å in mass-weighted distance, and give 0.53 eV to phonons, so the emission peaks at 0.80 eV. Of that relaxation, 0.05 eV is the correction for the cell's size, mostly for the ions' polarisation beyond it. The motion and its forces are only those within the cell. By the forces that set off that motion, the phonons' mean energy is 17 meV, and so the Huang–Rhys factor is 31. That makes the band 0.23 eV wide at half its height in the cold, and 0.40 eV at 300 K. The two states' parabolas cross 0.30 eV up, which is the classical barrier to capture without light. Any error in HSE06's gap passes into these energies. This capture is at the level (+2/+1), 1.34 eV above the valence-band top and 0.17 eV below the conduction-band bottom. That isn't among the levels above, since the state at a charge of +1 misses being stable by 0.24 eV where it comes nearest. In that state the electron traps itself. 25% of its orbital is on one Al, with 41% in all on three Te nearby. The Al's 4 bonds to Te, of 2.62 to 2.66 Å, lengthen by between 0.07 and 0.17 Å. The Al moves 0.35 Å relative to those neighbours.", "At a charge of −4 at least one starting structure didn't settle, or rearranged the whole cell, and is left out.", "Where this defect's charge is −2, −3 or −4, an atom has left its site, or a carrier lies some way off, so the defect has no clear centre. The size correction's point charge is then put at whichever of several places, among the defect's parts, makes the correction largest. One point charge describes so extended a defect only roughly, so those energies and their levels are less sure.", "With the Fermi level at the valence-band top, the formation energy is 1.56 eV at a charge of +1, 8.34 eV at −3 and 10.30 eV at −4. By these runs those charges are never stable, and in a larger cell the defect may not keep −3 and −4.", "At a charge of −1, where it isn't stable, the last carriers may be the band's own, which only so small a cell holds near the defect. Only the nearest neighbours are listed, so longer bonds may be left out.", "Any figure here that rests on the energy at a charge of −4 may be only rough. The size correction takes the defect for one point charge, which fits at least one of its states there poorly."]}, "run_times": {"this_property": ["Our DFT code, r²SCAN single point, 2 runs (6 atoms): 11 s (48 k-points) and 22 s (243 k-points) on 4 vCPUs (AMD EPYC).", "Our DFT code, r²SCAN single point with band energies, 3 runs (6 atoms): from 10 s (48 k-points, bands at 5 k-points) to 23 s (48 k-points, bands at 110 k-points) on 4 vCPUs (AMD EPYC), summing to 46 s.", "Our DFT code, HSE06 single point with band energies (6 atoms, 72 k-points, bands at 1 k-point): 59 s on 16 vCPUs (AMD EPYC).", "Our DFT code, r²SCAN DFPT Γ-point phonons, permittivity and Born charges with their ground state (6 atoms, 135 k-points, further k-points of its own for the field's response): 52 s on 16 vCPUs (AMD EPYC).", "pydefect, finite-size charge corrections, 37 runs: 2 to 3 s each on 4 vCPUs, summing to 80 s.", "Its runs, timed or not, include those on the perfect crystal, and any on an element, but not those behind its hull of competing phases."]}}